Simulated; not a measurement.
{"formula": "Rh4AlSi3", "space_group": "R3", "property": "orbital make-up of the electronic states", "method": {"name": "r²SCAN, with Löwdin's projections of the states", "program": "our DFT code", "known_error": "In our tests on 61 crystals, our DFT code and VASP agreed within 0.05 eV on a centre and 1 point on a share nine times in ten, but another choice of orbitals often changes a share by 10 to 60% of itself, and typically moves a centre by 0.1 eV, or by 0.3 for an early metal's d and 0.7 for a metal's p."}, "notes": ["Our DFT code projects the states on free atoms' orbitals, made orthogonal by Löwdin's method, and our own script averages over energy, so counts and shares are approximate.", "A shell's centre is the mean energy of the middle 80% of its filled states, over all its element's atoms, and its marks are the means around their 10% and 90% points. Its count includes its share of the bonds, so a formally empty shell has one too.", "Energies are from the Fermi level, and states are counted down to −12 eV, or −17 for Al 3p and Si 3p. A shell may have gaps between its marks, so its centre is a mean and needn't be a level. Weight in a distant band can pull a mark far out, and the centre too.", "Densities of states are of both spins, and are converged to about 5%, except beside narrow peaks and in dips. Those at the Fermi level are averaged over about 0.1 eV, so beside a steep edge they take in its tail.", "The rest of the states lies in shells that aren't named, such as most elements' outer s, or in no orbital, as between the atoms. Most metals' empty p shells aren't projected on, so their neighbours' counts and shares take in part of that weight."], "structure": {"cell": {"a": 6.642, "c": 8.218}, "sites": [["Rh", "3a", 0, 0, 0], ["Rh", "9b", 0.0217, 0.758, 0.4647], ["Al", "3a", 0, 0, 0.6929], ["Si", "9b", 0.0996, 0.3879, 0.9032]], "relaxed_in": "r²SCAN", "starting_structure": "a calculated one, made by putting other elements into a structure from the Materials Project or the Crystallography Open Database and relaxing it with the learned potential PET-OMat"}, "values": {"filled_shells": {"Rh 4d": {"electrons_per_atom": 8.4, "centre_eV": -3.29, "lower_mark_eV": -6.1, "upper_mark_eV": -1.0}, "Al 3p": {"electrons_per_atom": 2.1, "centre_eV": -4.73, "lower_mark_eV": -10.0, "upper_mark_eV": -1.2}, "Si 3p": {"electrons_per_atom": 2.6, "centre_eV": -4.8, "lower_mark_eV": -8.4, "upper_mark_eV": -1.4}}, "states_at_the_fermi_level_per_eV_per_atom": 0.6, "mean_states_per_eV_per_atom_in_ranges_from_the_fermi_level": {"−1.5 to 0 eV": 0.56, "−0.3 to 0 eV": 0.63, "0 to 0.3 eV": 0.39, "0 to 1.5 eV": 0.22}, "shares_at_the_fermi_level_percent": {"Rh 4d": 64, "Si 3p": 20, "Al 3p": 6, "the rest": 10}, "states_at_the_fermi_level_per_eV_per_atom_of_its_element": {"Rh 4d": 0.76, "Al 3p": 0.27, "Si 3p": 0.32}}, "ground_state": {"method": "r²SCAN", "program": "our DFT code", "energy_above_hull_meV_per_atom": 55, "magnetic_order": "none"}, "notes_on_the_results": {"notes": ["Within 1.5 eV of the Fermi level the density of states, per eV and atom and averaged over about 0.1 eV, is highest (0.79) at −1.45 eV. Within 1.5 eV of the Fermi level it is lowest (0.055) at +0.50 eV."]}, "run_times": {"this_property": ["Our DFT code, r²SCAN single point with density of states (8 atoms, 8×8×8 k-mesh, 14×14×14 k-mesh for the density of states): 27 s on 16 vCPUs (AMD EPYC)."]}}